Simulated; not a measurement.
{"formula": "V12PtAl3", "space_group": "Pmmm", "property": "surface energy and work function", "of": {"face": "(1 0 0)", "terminations": ["2 V, with V4PtAl at 1.17 Å beneath it as cut", "V4Al2, with 2 V at 1.22 Å beneath it as cut"]}, "method": {"name": "r²SCAN on a slab", "program": "dft"}, "notes": ["The cut breaks 39.3 V–V (2.44 to 2.96 Å), 21.8 V–Al (2.64 to 2.70 Å) and 4.4 V–Pt (2.68 Å) bonds per nm², for the two new faces together.", "The slab's two sides differ, so its energy and stress are their means, and any pair of numbers is in the order of the terminations.", "The slab is bare and stoichiometric. A learned potential (PET-OMat) chose its cut and starting positions, from which r²SCAN relaxed it, with its middle held.", "The values leave out spin–orbit coupling.", "The remaining notes are on the crystal's structure and ground state.", "r²SCAN can give a metal moments that are too large, or that the real one lacks, and can choose the wrong order."], "caution": "Some of these results are doubtful; see the notes after them.", "structure": {"cell": {"a": 4.787, "b": 4.764, "c": 9.615}, "sites": [["V", "2m", 0, 0.2493, 0], ["V", "2n", 0, 0.2471, 0.5], ["V", "2s", 0.5, 0, 0.1203], ["V", "2s", 0.5, 0, 0.3673], ["V", "4x", 0.2551, 0.5, 0.2499], ["Pt", "1f", 0.5, 0.5, 0], ["Al", "1h", 0.5, 0.5, 0.5], ["Al", "2q", 0, 0, 0.2506]], "relaxed_in": "r²SCAN", "starting_structure": "a calculated one from the Alexandria database", "slab": {"atoms": 48, "thickness_A": 14.4, "surface_cell": {"a": 4.76, "b": 9.62, "gamma": 90.0}}}, "values": {"mean_surface_energy_J_per_m2": null, "work_function_eV": null}, "ground_state": {"method": "r²SCAN", "program": "dft", "energy_above_hull_meV_per_atom": 65, "magnetic_order": "antiferromagnetic"}, "notes_on_the_results": {"notes": ["The slab, or the cell that it's set against, may not have kept the crystal's state of spins and orbitals. So its figures are unreliable, and none is given as a value."], "on_the_method": {"known_error": "None applies, since it gives no value."}}, "run_times": {"this_property": ["The learned potential PET-OMat, first guess at the structure, which DFT may not use (16 atoms): 7 s on 4 vCPUs (AMD EPYC).", "The learned potential PET-OMat, screening and relaxations of candidate slabs, 3 runs (at most 96 atoms): from 54 s (1 face) to 5.1 min (15 faces) on 16 vCPUs (AMD EPYC), summing to 7.7 min.", "r²SCAN relaxation in a fixed cell, 5 runs (spin-polarised, cell with vacuum): from 2.1 min to 14 min (both of those: 48 atoms, 32 k-points, 6 steps) on 16 vCPUs, summing to 36 min.", "r²SCAN single point, 9 runs (spin-polarised): from 51 s (16 atoms, 1,008 k-points) to 32 min (96 atoms, 36 k-points, cell with vacuum) on 16 vCPUs, summing to 60 min.", "r²SCAN relaxation in a fixed cell, with its SCF unconverged, 2 runs (64 atoms, 36 k-points, spin-polarised, cell with vacuum): 54 to 94 min each on 16 vCPUs.", "r²SCAN relaxation in a fixed cell, out of memory (64 atoms, 36 k-points, spin-polarised, cell with vacuum): 8 s on 32 vCPUs (Intel Xeon).", "Together these used 67 vCPU-hours.", "These runs were for 6 cuts of its faces together."]}}